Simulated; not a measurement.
{"formula": "NH4CdCl3", "space_group": "Pnma", "property": "electronic permittivity and Born charges", "method": {"name": "HSE06 perturbation theory, with the ions held, on the structure from r²SCAN+rVV10", "program": "dft", "known_error": "In our tests of HSE06 on 19 crystals without moments, the electronic permittivity was typically 2% from the measured one, and at worst 35% too low, but no tested crystal was molecular or hydrogen-bonded."}, "notes": ["The indices and the reflectance, at normal incidence, hold well below the gap and above the vibrations, and the polarisability is by Clausius and Mossotti's relation. A single permittivity is a mean over directions, and the single index and the reflectance follow from the mean electronic permittivity. The principal indices are listed lowest first, and the birefringence is their spread.", "Tensors have x along a and y in the plane of a and b, and a Born tensor is that of the atom at its site's listed position, with a row for each direction of the field. An element's sites are numbered in the structure's order.", "The remaining notes are on the crystal's structure and ground state.", "The gap in r²SCAN+rVV10 is typically 20 to 30% too narrow, by our tests."], "caution": "Some of these results are doubtful; see the notes after them.", "structure": {"cell": {"a": 9.013, "b": 3.988, "c": 14.549}, "sites": [["N", "4c", 0.059, 0.25, 0.1762], ["H", "4c", 0.0282, 0.25, 0.1084], ["H", "4c", 0.4653, 0.25, 0.2841], ["H", "8d", 0.1227, 0.0445, 0.1923], ["Cd", "4c", 0.3347, 0.25, 0.9421], ["Cl", "4c", 0.2209, 0.25, 0.7826], ["Cl", "4c", 0.3309, 0.25, 0.5034], ["Cl", "4c", 0.4752, 0.25, 0.102]], "relaxed_in": "r²SCAN+rVV10", "starting_structure": "a calculated one from the Materials Project"}, "values": {"electronic_permittivity": 2.97, "refractive_index": 1.72, "principal_refractive_indices": [1.712, 1.714, 1.748], "birefringence": 0.036, "reflectance_below_the_gap": 0.071, "electronic_polarisability_Å3_per_formula_unit": 12.4, "electronic_permittivity_tensor": [[2.93, 0, 0], [0, 3.05, 0], [0, 0, 2.94]], "born_charges_e": [{"site": "N", "mean": -0.74, "tensor": [[-0.79, 0, -0.2], [0, -0.66, 0], [-0.29, 0, -0.76]]}, {"site": "H1", "mean": 0.52, "tensor": [[0.61, 0, 0.2], [0, 0.32, 0], [0.12, 0, 0.64]]}, {"site": "H2", "mean": 0.5, "tensor": [[0.58, 0, 0.03], [0, 0.45, 0], [-0.01, 0, 0.46]]}, {"site": "H3", "mean": 0.52, "tensor": [[0.5, -0.25, 0.14], [-0.24, 0.52, -0.18], [0.24, -0.23, 0.53]]}, {"site": "Cd", "mean": 2.34, "tensor": [[2.15, 0, 0.17], [0, 2.71, 0], [0.27, 0, 2.15]]}, {"site": "Cl1", "mean": -1.19, "tensor": [[-1.1, 0, -0.03], [0, -1.01, 0], [-0.06, 0, -1.45]]}, {"site": "Cl2", "mean": -1.25, "tensor": [[-1.26, 0, -0.17], [0, -1.54, 0], [-0.12, 0, -0.96]]}, {"site": "Cl3", "mean": -1.21, "tensor": [[-1.18, 0, -0.14], [0, -1.31, 0], [-0.14, 0, -1.14]]}]}, "measured": ["Measured: refractive index 1.748 (powder, at 589 nm, greatest principal value, grain immersion in white light).", "Measured: refractive index 1.714 (powder, at 589 nm, middle principal value, grain immersion in white light)."], "ground_state": {"method": "r²SCAN+rVV10", "program": "dft", "energy_above_hull_meV_per_atom": 0, "magnetic_order": "none"}, "notes_on_the_results": {"notes": ["The structure's stability wasn't tested in HSE06. In r²SCAN+rVV10 a vibration at Γ is imaginary, at 169i cm⁻¹."]}, "run_times": {"this_property": ["HSE06 single point (36 atoms, 6 k-points): 14 s on 16 vCPUs (AMD EPYC).", "HSE06 DFPT permittivity and Born charges with their ground state (36 atoms, 6 k-points, further k-points of its own for the field's response): 79 s on 16 vCPUs (AMD EPYC).", "Together these used 25 vCPU-minutes."]}}